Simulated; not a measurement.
{"series": "Ions by the loss of Me from SiMeBrₙ, in the gas", "what_changes": "the number of Br ligands, n", "about": "These values are gathered from the members' own records, and the series may have further members that aren't given here. A pair of members is compared in the methods that have both. The methods disagree on it if two put it in opposite orders, each by more than any stated margin, and it's otherwise too close to tell if one is within that margin. Signs are counted likewise. A percentage is null where the mean size is within the margin. Agreement between methods doesn't show that they're right.", "quantities": [{"quantity": "the threshold at 0 K of dissociative attachment, with the electron on what is lost, in eV", "methods_and_checks": ["A threshold is the least energy that an electron has to bring for the parts at rest, with no barrier or resonance calculated, and a negative one means that the step gives out energy. Single points in PySCF, in a triple-zeta basis with diffuse functions (quadruple zeta for CCSD(T)), on ωB97X-D3(BJ) structures, with a shared spin–orbit shift and, unless the value is vertical, zero-point energy. A member may never have been made. Each ion has the lowest form that any start reached. Other isomers weren't searched for, and may lie lower. Thresholds of attachment aren't checked against measurements."], "members": [{"member": "e⁻ + SiMe → Si + CH3⁻", "ωB97M-V": 2.98, "PBE0-D3(BJ)": 3.04, "r²SCAN-D4": 2.95, "B2GP-PLYP-D3(BJ)": 2.94, "CCSD(T)": 2.88}, {"member": "e⁻ + SiMeBr → SiBr + CH3⁻", "ωB97M-V": 3.11, "PBE0-D3(BJ)": 3.08, "r²SCAN-D4": 2.98, "B2GP-PLYP-D3(BJ)": 3.05, "CCSD(T)": 3.01}, {"member": "e⁻ + SiMeBr2 → SiBr2 + CH3⁻", "ωB97M-V": 1.89, "PBE0-D3(BJ)": 2.25, "r²SCAN-D4": 2.25, "B2GP-PLYP-D3(BJ)": 2.09, "CCSD(T)": 1.96}, {"member": "e⁻ + SiMeBr3 → SiBr3 + CH3⁻", "ωB97M-V": 3.85, "PBE0-D3(BJ)": 3.77, "r²SCAN-D4": 3.63, "B2GP-PLYP-D3(BJ)": 3.8, "CCSD(T)": 3.8}], "agreement": {"margin": 0.05, "all methods": {"on_each_member's_sign": {"agree": 4, "disagree": 0}, "on_each_pair's_order": {"agree": 5, "disagree": 0, "too_close_to_tell": 1}}, "PBE0-D3(BJ) against ωB97M-V": {"on_each_member's_sign": {"agree": 4, "disagree": 0}, "on_each_pair's_order": {"agree": 5, "disagree": 0, "too_close_to_tell": 1}, "mean_difference": 0.0775, "mean_absolute_difference_as_percent_of_the_mean_size": 4.5, "mean_absolute_difference_in_changes_between_members_as_percent_of_their_mean_size": 23.5}, "r²SCAN-D4 against ωB97M-V": {"on_each_member's_sign": {"agree": 4, "disagree": 0}, "on_each_pair's_order": {"agree": 5, "disagree": 0, "too_close_to_tell": 1}, "mean_difference": -0.005, "mean_absolute_difference_as_percent_of_the_mean_size": 6.3, "mean_absolute_difference_in_changes_between_members_as_percent_of_their_mean_size": 30.6}, "B2GP-PLYP-D3(BJ) against ωB97M-V": {"on_each_member's_sign": {"agree": 4, "disagree": 0}, "on_each_pair's_order": {"agree": 6, "disagree": 0}, "mean_difference": 0.0125, "mean_absolute_difference_as_percent_of_the_mean_size": 3.0, "mean_absolute_difference_in_changes_between_members_as_percent_of_their_mean_size": 13.1}, "CCSD(T) against ωB97M-V": {"on_each_member's_sign": {"agree": 4, "disagree": 0}, "on_each_pair's_order": {"agree": 6, "disagree": 0}, "mean_difference": -0.045, "mean_absolute_difference_as_percent_of_the_mean_size": 2.7, "mean_absolute_difference_in_changes_between_members_as_percent_of_their_mean_size": 9.3}}}, {"quantity": "the threshold at 0 K of dissociative ionisation, in eV", "methods_and_checks": ["A threshold is the least energy that an electron has to bring for the parts at rest, with no barrier or resonance calculated, and a negative one means that the step gives out energy. Single points in PySCF, in a triple-zeta basis with diffuse functions (quadruple zeta for CCSD(T)), on ωB97X-D3(BJ) structures, with a shared spin–orbit shift and, unless the value is vertical, zero-point energy. A member may never have been made. Each ion has the lowest form that any start reached. Other isomers weren't searched for, and may lie lower. The check that follows covers only the members that are marked as within it. On 16 measured thresholds of dissociative ionisation (of halomethanes, three hydrides and three carbonyls), ωB97M-V is off by a mean of 0.25 eV (2.1%), which passes the limit of 3% that was set beforehand, as do its trends."], "members": [{"member": "e⁻ + SiMe → Si⁺ + CH3 + 2 e⁻", "ωB97M-V": 10.92, "PBE0-D3(BJ)": 11.16, "r²SCAN-D4": 11.12, "B2GP-PLYP-D3(BJ)": 10.89, "CCSD(T)": 11.04}, {"member": "e⁻ + SiMeBr → SiBr⁺ + CH3 + 2 e⁻", "ωB97M-V": 10.27, "PBE0-D3(BJ)": 10.4, "r²SCAN-D4": 10.27, "B2GP-PLYP-D3(BJ)": 10.23, "CCSD(T)": 10.33}, {"member": "e⁻ + SiMeBr2 → SiBr2⁺ + CH3 + 2 e⁻", "ωB97M-V": 11.22, "PBE0-D3(BJ)": 11.28, "r²SCAN-D4": 11.12, "B2GP-PLYP-D3(BJ)": 11.19, "CCSD(T)": 11.28}, {"member": "e⁻ + SiMeBr3 → SiBr3⁺ + CH3 + 2 e⁻", "ωB97M-V": 11.44, "PBE0-D3(BJ)": 11.37, "r²SCAN-D4": 11.2, "B2GP-PLYP-D3(BJ)": 11.32, "CCSD(T)": 11.43}], "agreement": {"margin": 0.05, "all methods": {"on_each_member's_sign": {"agree": 4, "disagree": 0}, "on_each_pair's_order": {"agree": 5, "disagree": 0, "too_close_to_tell": 1}}, "PBE0-D3(BJ) against ωB97M-V": {"on_each_member's_sign": {"agree": 4, "disagree": 0}, "on_each_pair's_order": {"agree": 6, "disagree": 0}, "mean_difference": 0.09, "mean_absolute_difference_as_percent_of_the_mean_size": 1.1, "mean_absolute_difference_in_changes_between_members_as_percent_of_their_mean_size": 26.2}, "r²SCAN-D4 against ωB97M-V": {"on_each_member's_sign": {"agree": 4, "disagree": 0}, "on_each_pair's_order": {"agree": 5, "disagree": 0, "too_close_to_tell": 1}, "mean_difference": -0.035, "mean_absolute_difference_as_percent_of_the_mean_size": 1.2, "mean_absolute_difference_in_changes_between_members_as_percent_of_their_mean_size": 37.3}, "B2GP-PLYP-D3(BJ) against ωB97M-V": {"on_each_member's_sign": {"agree": 4, "disagree": 0}, "on_each_pair's_order": {"agree": 6, "disagree": 0}, "mean_difference": -0.055, "mean_absolute_difference_as_percent_of_the_mean_size": 0.5, "mean_absolute_difference_in_changes_between_members_as_percent_of_their_mean_size": 7.3}, "CCSD(T) against ωB97M-V": {"on_each_member's_sign": {"agree": 4, "disagree": 0}, "on_each_pair's_order": {"agree": 6, "disagree": 0}, "mean_difference": 0.0575, "mean_absolute_difference_as_percent_of_the_mean_size": 0.6, "mean_absolute_difference_in_changes_between_members_as_percent_of_their_mean_size": 10.2}}}, {"quantity": "the threshold at 0 K of dissociative attachment, with the electron on what remains, in eV", "methods_and_checks": ["A threshold is the least energy that an electron has to bring for the parts at rest, with no barrier or resonance calculated, and a negative one means that the step gives out energy. Single points in PySCF, in a triple-zeta basis with diffuse functions (quadruple zeta for CCSD(T)), on ωB97X-D3(BJ) structures, with a shared spin–orbit shift and, unless the value is vertical, zero-point energy. A member may never have been made. Each ion has the lowest form that any start reached. Other isomers weren't searched for, and may lie lower. Thresholds of attachment aren't checked against measurements."], "members": [{"member": "e⁻ + SiMe → Si⁻ + CH3", "ωB97M-V": 1.75, "PBE0-D3(BJ)": 1.52, "r²SCAN-D4": 1.3, "B2GP-PLYP-D3(BJ)": 1.64, "CCSD(T)": 1.52}, {"member": "e⁻ + SiMeBr → SiBr⁻ + CH3", "ωB97M-V": 1.93, "PBE0-D3(BJ)": 1.59, "r²SCAN-D4": 1.37, "B2GP-PLYP-D3(BJ)": 1.71, "CCSD(T)": 1.71}, {"member": "e⁻ + SiMeBr2 → SiBr2⁻ + CH3", "ωB97M-V": 0.6, "PBE0-D3(BJ)": 0.63, "r²SCAN-D4": 0.54, "B2GP-PLYP-D3(BJ)": 0.62, "CCSD(T)": 0.57}, {"member": "e⁻ + SiMeBr3 → SiBr3⁻ + CH3", "ωB97M-V": 0.7, "PBE0-D3(BJ)": 0.7, "r²SCAN-D4": 0.6, "B2GP-PLYP-D3(BJ)": 0.71, "CCSD(T)": 0.73}], "agreement": {"margin": 0.05, "all methods": {"on_each_member's_sign": {"agree": 4, "disagree": 0}, "on_each_pair's_order": {"agree": 6, "disagree": 0}}, "PBE0-D3(BJ) against ωB97M-V": {"on_each_member's_sign": {"agree": 4, "disagree": 0}, "on_each_pair's_order": {"agree": 6, "disagree": 0}, "mean_difference": -0.135, "mean_absolute_difference_as_percent_of_the_mean_size": 12.0, "mean_absolute_difference_in_changes_between_members_as_percent_of_their_mean_size": 26.6}, "r²SCAN-D4 against ωB97M-V": {"on_each_member's_sign": {"agree": 4, "disagree": 0}, "on_each_pair's_order": {"agree": 6, "disagree": 0}, "mean_difference": -0.292, "mean_absolute_difference_as_percent_of_the_mean_size": 23.5, "mean_absolute_difference_in_changes_between_members_as_percent_of_their_mean_size": 36.7}, "B2GP-PLYP-D3(BJ) against ωB97M-V": {"on_each_member's_sign": {"agree": 4, "disagree": 0}, "on_each_pair's_order": {"agree": 6, "disagree": 0}, "mean_difference": -0.075, "mean_absolute_difference_as_percent_of_the_mean_size": 7.2, "mean_absolute_difference_in_changes_between_members_as_percent_of_their_mean_size": 16.7}, "CCSD(T) against ωB97M-V": {"on_each_member's_sign": {"agree": 4, "disagree": 0}, "on_each_pair's_order": {"agree": 6, "disagree": 0}, "mean_difference": -0.112, "mean_absolute_difference_as_percent_of_the_mean_size": 10.2, "mean_absolute_difference_in_changes_between_members_as_percent_of_their_mean_size": 19.2}}}]}